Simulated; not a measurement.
{"conductor": "Ru (hcp)", "grain_boundary": "asymmetric 70° boundary (10 -6 -4 1)/(8 -6 -2 -9)", "guest": "F", "series": ["One F atom in each repeat of the asymmetric 70° boundary (10 -6 -4 1)/(8 -6 -2 -9) of Ru (hcp)"], "method_of_the_energies": "Plane-wave PAW DFT in our DFT code, at 0 K, without vibrations or spin–orbit coupling. The periodic cell has 238 atoms, and two boundaries about 16 Å apart, which an inversion makes alike. r²SCAN relaxed its atoms (to 0.015 eV/Å, on a coarser mesh, and without the program's test for saddles) and its third vector. The energies are single points on a mesh of 20 k-points in the whole zone, in a single layer along the normal, with a Gaussian smearing of 0.15 eV extrapolated to none, and with the search for lower electronic states on. Those in PBEsol and RPBE are on r²SCAN's structures, scaled evenly to each method's own bulk volume. The plane waves fade out smoothly around 570 eV in r²SCAN, 510 eV in PBEsol and 510 eV in RPBE. The segregation energy is the cost of moving the guest to the boundary from the perfect crystal, so a negative one favours the boundary. In the perfect crystal the guest has the lowest of 5 forms that r²SCAN relaxed, in holes that a learned potential proposed or in an atom's place, or from starts based on forms that our separate searches had found in other cells. That cell is fixed, and has 144 sites and 66 k-points. Any of the host's atoms that are gained or lost count at the bulk's energy. The clean boundary has the same cutoffs and k-points.", "method_of_the_resistance": "Landauer transmission at zero bias between two semi-infinite perfect crystals, from plane-wave PAW DFT in our DFT code, in r²SCAN, PBEsol and LAK (the meta-GGA of Lebeda, Aschebrock and Kümmel), all on one structure. The junction's potential comes from a slab of 344 atoms, with about 15 Å or more of each crystal, k-points that span 38 Å or more, a Gaussian smearing of 0.1 eV and no search for lower electronic states. Each crystal's potential comes from a bulk run of its own. The plane waves fade out smoothly around 570 eV in r²SCAN, 510 eV in PBEsol and 570 eV in LAK. The conductance per area, G, is averaged over the electrons' energies at 300 K, with the atoms at rest, and is summed over 52 inequivalent k-points in r²SCAN, on a fixed mesh of 10×10. With G₁ and G₂ the perfect crystals' ballistic conductances, the specific resistance is 1/G − (1/G₁ + 1/G₂)/2, a formula that takes the arriving electrons' directions to be randomised. 1 fΩ m² is 10⁻¹⁵ Ω m². The junction is one boundary of the periodic cell, cut midway to the next on each side, and not relaxed again. The program's second, refined self-consistent run was left out.", "structure_found_by": "The clean boundary is the lowest that r²SCAN relaxed after a search on learned potentials. The learned potential PET-MAD relaxed one F atom in each of 152 of the boundary's holes, which gave 79 unlike sites that lie within 4 Å of its plane and beside a disturbed atom. This series takes that potential's three lowest, and others spread evenly over its ranks. This one was number 2 from the lowest, and r²SCAN relaxed it, with no annealing. The guests repeat with the cell.", "tests": "For three lone O and C atoms at such boundaries in Ru and Cu, finer meshes at the boundary changed the segregation energy by at most 0.025 eV (2.5%). A finer sum over k-points, with 15 Å of each crystal in place of 11, changed the added resistance by at most 3% of itself. Thicker grains weren't tested with a guest. Without one, grains about 1.7 times as thick changed the resistance by 7% in MoSi2, by 4% in Cu and by under 2% in seven other conductors. On 15 ordered grain boundaries in 11 conductors, 25 Å of each crystal in the slab changed the resistance by at most 0.5%. As a second code, SIESTA with TBtrans repeated 21 of our smaller general boundaries and faults in PBEsol, on the same structures and by the same formula. Of those, 9 had guests, and all were drawn at random. Our DFT code's whole resistance differed from SIESTA's by a median 0.9%, and by at most 19%.", "lab_check": "We found no usable measurement of what a known amount of an impurity adds to a boundary's resistance. On elemental metals' clean boundaries this method missed its lab check, as in earlier studies, since real polycrystals resisted up to several times as much. These energies haven't been compared with measurements.", "geometry": {"chosen": "At random, from the boundaries with unlike planes on the two sides that fit a small periodic cell, are turned by over 15° and lie over 10° from a symmetric one. It stands for a general boundary, but isn't a draw from a real film's.", "lower grain": {"plane": "(10 -6 -4 1)", "along_x": "[0 -1 1 -2]"}, "upper grain": {"plane": "(8 -6 -2 -9)", "along_x": "[-2 -5 7 0]"}, "disorientation_deg": 70, "that_smallest_equivalent_rotation's_axis_from_the_boundary's_normal_deg": 36, "largest_strain_of_either_grain_in_the_plane_percent": 0.14, "r²SCAN_lattice_constants_A": [2.704, 2.704, 4.262]}, "guests_per_nm2": 0.99, "segregation_energy_eV": {"r²SCAN": -2.76, "PBEsol": -2.71, "RPBE": -2.5}, "resistance": {"r²SCAN": {"specific_resistance_fOhm_m2": 0.905, "conductance_per_fOhm_m2": 0.6499, "perfect_crystal's_ballistic_conductance_per_fOhm_m2": {"lower grain": 1.48, "upper grain": 1.69}, "percent_of_channels_reflected": {"lower grain": 56.2, "upper grain": 61.4}, "percent_that_must_reflect_for_want_of_a_channel_at_the_same_wavevector_of_this_cell": {"lower grain": 0.0, "upper grain": 12.0}, "change_in_the_resistance_on_every_other_k_point_percent": 0.6}, "PBEsol": {"specific_resistance_fOhm_m2": 0.905, "conductance_per_fOhm_m2": 0.6487, "perfect_crystal's_ballistic_conductance_per_fOhm_m2": {"lower grain": 1.48, "upper grain": 1.68}, "percent_of_channels_reflected": {"lower grain": 56.0, "upper grain": 61.4}, "percent_that_must_reflect_for_want_of_a_channel_at_the_same_wavevector_of_this_cell": {"lower grain": 0.0, "upper grain": 13.0}, "change_in_the_resistance_on_every_other_k_point_percent": 0.4}, "LAK": {"specific_resistance_fOhm_m2": 0.918, "conductance_per_fOhm_m2": 0.6449, "perfect_crystal's_ballistic_conductance_per_fOhm_m2": {"lower grain": 1.48, "upper grain": 1.69}, "percent_of_channels_reflected": {"lower grain": 56.6, "upper grain": 61.8}, "percent_that_must_reflect_for_want_of_a_channel_at_the_same_wavevector_of_this_cell": {"lower grain": 0.0, "upper grain": 12.0}, "change_in_the_resistance_on_every_other_k_point_percent": 0.6}}, "its_range_across_methods_as_percent_of_their_mean": 1.4, "resistivity_that_one_such_boundary_across_a_line_every_10_nm_would_add_uOhm_cm": {"r²SCAN": 9.05, "PBEsol": 9.05, "LAK": 9.18}, "the_clean_boundary": {"r²SCAN_energy_J_m2": 2.21, "specific_resistance_fOhm_m2": {"r²SCAN": 0.759, "PBEsol": 0.763, "LAK": 0.765}}, "added_resistance": {"fOhm_m2": {"r²SCAN": 0.145, "PBEsol": 0.142, "LAK": 0.153}, "as_percent_of_the_clean": {"r²SCAN": 19.2, "PBEsol": 18.7, "LAK": 19.9}, "agreement": "Every method has the resistance rise.", "fOhm_m2_on_every_other_k_point": {"r²SCAN": 0.149, "PBEsol": 0.145, "LAK": 0.155}}, "the_boundary": {"about": "In r²SCAN, against the perfect crystal with as many atoms. An atom is disturbed if its dozen or so nearest neighbours lie, as a root mean square, over 0.26 Å from their places on either side. Those counts, the distances and the holes are of the host's atoms alone. A guest's neighbours reach to 1.25 times its shortest bond to another element, allowing for the atoms' sizes.", "guests": [{"height_over_the_boundary's_plane_A": 0.7, "neighbours_A": [["Ru", 2.18], ["Ru", 2.19], ["Ru", 2.26], ["Ru", 2.29]], "Voronoi_volume_A3": 13.6, "Bader_charge_e": -0.73}], "the_guest_in_the_bulk": {"sort": "in an atom's place", "neighbours_A": [["Ru", 2.14], ["Ru", 2.15], ["Ru", 2.15]], "Voronoi_volume_A3": 13.6, "Bader_charge_e": -0.68}, "farthest_that_a_host_atom_moved_A": 0.9, "with_the_guests": {"repeat's_area_A2": 100.7, "excess_volume_A3_per_A2": 0.4, "disturbed_atoms_per_nm2": 39.7, "thickness_of_their_layer_A": 7.1, "change_in_pairs_within_3.24_A_per_nm2": {"Ru–Ru": -25.8}, "shortest_distances_A": {"Ru–Ru": {"here": 2.4, "in_the_bulk": 2.64}}, "roomiest_hole's_distance_to_its_atoms_A": {"here": 2.24, "in_the_bulk": 1.89}}, "clean": {"repeat's_area_A2": 100.7, "excess_volume_A3_per_A2": 0.29, "disturbed_atoms_per_nm2": 38.7, "thickness_of_their_layer_A": 6.9, "change_in_pairs_within_3.24_A_per_nm2": {"Ru–Ru": -16.9}, "shortest_distances_A": {"Ru–Ru": {"here": 2.39, "in_the_bulk": 2.64}}, "roomiest_hole's_distance_to_its_atoms_A": {"here": 2.11, "in_the_bulk": 1.89}}}, "structure": {"repeat_in_the_plane_A": [[9.7382, 0.0, 0.0], [4.1066, 10.3436, 0.0]], "lower_crystal": {"fills_the_heights_below_A": -0.134, "vectors_A": [[-9.7382, 0.0, 0.0], [-4.1066, -10.3436, 0.0], [-3.7427, -2.0334, 0.2681]], "atoms_A": [["Ru", 5.054, 1.687, -1.586], ["Ru", 3.558, 0.169, -0.022]]}, "atoms_between_A": [["Ru", 3.556, 0.174, -0.025], ["Ru", 10.288, 10.17, 0.025], ["Ru", 3.92, 8.48, 0.266], ["Ru", 6.546, 8.142, 0.297], ["Ru", 9.91, 6.444, 0.529], ["Ru", 2.798, 6.107, 0.531], ["Ru", 6.185, 4.414, 0.786], ["Ru", 8.797, 4.072, 0.835], ["Ru", 2.437, 2.382, 1.061], ["Ru", 5.062, 2.045, 1.092], ["Ru", 8.422, 0.355, 1.34], ["Ru", 1.306, 0.024, 1.345], ["Ru", 8.786, 8.663, 1.583], ["Ru", 11.403, 8.313, 1.633], ["Ru", 5.046, 6.607, 1.806], ["Ru", 7.665, 6.288, 1.917], ["Ru", 11.05, 4.58, 2.142], ["Ru", 3.939, 4.236, 2.148], ["Ru", 7.312, 2.555, 2.43], ["Ru", 9.935, 2.201, 2.469], ["Ru", 3.535, 0.53, 2.655], ["Ru", 6.156, 0.2, 2.685], ["Ru", 3.93, 8.843, 2.909], ["Ru", 6.512, 8.511, 2.924], ["Ru", 2.804, 6.461, 3.195], ["Ru", 9.932, 6.77, 3.213], ["Ru", 6.196, 4.75, 3.507], ["Ru", 8.809, 4.408, 3.523], ["Ru", 5.076, 2.36, 3.753], ["Ru", 2.459, 2.714, 3.789], ["Ru", 8.383, 0.699, 3.992], ["Ru", 1.306, 0.374, 4.023], ["Ru", 8.818, 8.987, 4.194], ["Ru", 11.37, 8.679, 4.284], ["Ru", 5.053, 6.966, 4.446], ["Ru", 7.645, 6.693, 4.532], ["Ru", 3.943, 4.682, 4.746], ["Ru", 11.056, 4.968, 4.821], ["Ru", 9.95, 2.599, 5.083], ["Ru", 7.268, 2.904, 5.17], ["Ru", 3.6, 0.736, 5.326], ["Ru", 6.249, 0.411, 5.507], ["Ru", 2.86, 6.885, 5.71], ["Ru", 9.608, 7.437, 6.022], ["Ru", 8.74, 4.966, 6.025], ["Ru", 12.86, 9.631, 6.148], ["Ru", 7.266, 8.603, 6.209], ["Ru", 6.05, 5.185, 6.289], ["Ru", 4.886, 2.725, 6.291], ["Ru", 5.464, 10.264, 6.507], ["Ru", 2.277, 2.442, 6.756], ["Ru", 4.873, 7.846, 6.801], ["Ru", 3.406, 4.741, 7.135], ["Ru", 9.316, 1.886, 7.328], ["F", 11.256, 7.157, 7.423], ["Ru", 10.521, 4.344, 7.555], ["Ru", 6.776, 1.602, 7.7], ["Ru", 11.201, 9.368, 7.867], ["Ru", 7.639, 6.566, 7.945], ["Ru", 7.859, 3.957, 8.088], ["Ru", 4.103, 1.204, 8.163], ["Ru", 8.715, 8.939, 8.313], ["Ru", 4.983, 6.183, 8.612], ["Ru", 5.303, 3.578, 8.643], ["Ru", 1.513, 0.946, 8.815], ["Ru", 6.06, 8.633, 8.891], ["Ru", 11.99, 5.841, 9.141], ["Ru", 2.679, 3.216, 9.176], ["Ru", 3.457, 8.242, 9.347], ["Ru", 8.678, 0.489, 9.365], ["Ru", 9.389, 5.487, 9.632], ["Ru", 9.776, 2.867, 9.677], ["Ru", 6.02, 0.159, 9.888], ["Ru", 10.512, 7.915, 9.971], ["Ru", 6.789, 5.139, 10.154], ["Ru", 7.171, 2.517, 10.25], ["Ru", 7.923, 7.528, 10.407], ["Ru", 7.541, 10.136, 10.427], ["Ru", 4.154, 4.789, 10.702], ["Ru", 4.544, 2.15, 10.737], ["Ru", 4.892, 9.751, 10.95], ["Ru", 5.302, 7.158, 11.015], ["Ru", 11.296, 4.422, 11.243], ["Ru", 1.923, 1.785, 11.308], ["Ru", 12.019, 9.396, 11.499], ["Ru", 2.687, 6.797, 11.537], ["Ru", 8.68, 4.036, 11.771], ["Ru", 9.043, 1.401, 11.822], ["Ru", 9.399, 9.028, 12.036], ["Ru", 9.789, 6.403, 12.084], ["Ru", 6.045, 3.662, 12.31], ["Ru", 6.419, 1.043, 12.355], ["Ru", 6.797, 8.66, 12.564], ["Ru", 7.17, 6.05, 12.62], ["Ru", 3.426, 3.298, 12.848], ["Ru", 3.802, 0.674, 12.889], ["Ru", 4.168, 8.29, 13.111], ["Ru", 4.547, 5.673, 13.154], ["Ru", 10.532, 2.921, 13.383], ["Ru", 1.18, 0.306, 13.422], ["Ru", 11.284, 7.915, 13.645], ["Ru", 11.662, 5.306, 13.692], ["Ru", 7.919, 2.565, 13.92], ["Ru", 12.4, 10.281, 13.955], ["Ru", 8.663, 7.548, 14.18], ["Ru", 9.04, 4.94, 14.223], ["Ru", 5.297, 2.196, 14.452], ["Ru", 9.781, 9.916, 14.494], ["Ru", 6.043, 7.182, 14.718], ["Ru", 6.418, 4.571, 14.759], ["Ru", 2.676, 1.824, 14.983], ["Ru", 7.159, 9.556, 15.03], ["Ru", 3.419, 6.815, 15.25], ["Ru", 3.796, 4.198, 15.295], ["Ru", 9.792, 1.456, 15.522], ["Ru", 4.537, 9.186, 15.574], ["Ru", 10.536, 6.445, 15.787], ["Ru", 10.913, 3.83, 15.834], ["Ru", 7.17, 1.09, 16.061], ["Ru", 11.657, 8.816, 16.103]], "upper_crystal": {"fills_the_heights_above_A": 16.213, "vectors_A": [[-9.7382, 0.0, 0.0], [-4.1066, -10.3436, 0.0], [0.7426, 4.988, 0.2679]], "atoms_A": [["Ru", 7.914, 6.077, 16.325], ["Ru", 8.292, 3.461, 16.369]]}}, "run_times": ["relaxations of the guest in the boundary's holes, on the learned potential PET-MAD (238 atoms): 873 s on 32 vCPUs (Intel Xeon).", "r²SCAN relaxation of the boundary with its guest, in our DFT code (238 atoms): 1,361 s on 32 vCPUs (AMD EPYC 9755).", "r²SCAN single points of the grains' perfect crystals, in our DFT code, 2 runs (2 atoms): 12 to 17 s each on one H200.", "r²SCAN relaxation of the clean boundary, in our DFT code (236 atoms): 12 s on one H200.", "relaxations of the guest in the perfect crystal's holes, on the learned potential PET-MAD (145 atoms): 98 s on 32 vCPUs (AMD EPYC).", "r²SCAN relaxation of the guest in the perfect crystal, in our DFT code, 3 runs (144 to 145 atoms): 16 to 20 s each on one H200.", "r²SCAN relaxation of the guest in the perfect crystal, in our DFT code, 2 runs (144 atoms): 14 to 16 s each on one H100.", "r²SCAN single point of the perfect supercell, in our DFT code, 2 runs (144 atoms): 11 to 66 s each on one H200.", "r²SCAN single point of the guest in the perfect crystal, in our DFT code, 2 runs (144 atoms): 105 to 114 s each on one H100.", "r²SCAN single point of the guest in the perfect crystal, in our DFT code (144 atoms): 110 s on one H200.", "PBEsol relaxation of the bulk, in our DFT code (2 atoms): 8 s on 16 vCPUs (AMD EPYC).", "PBEsol single point of the guest in the perfect crystal, in our DFT code (144 atoms): 55 s on one H100.", "PBEsol single point of the perfect supercell, in our DFT code (144 atoms): 40 s on one H200.", "RPBE relaxation of the bulk, in our DFT code (2 atoms): 9 s on 16 vCPUs (AMD EPYC).", "RPBE single point of the guest in the perfect crystal, in our DFT code (144 atoms): 65 s on one H100.", "RPBE single point of the perfect supercell, in our DFT code (144 atoms): 44 s on one H200.", "r²SCAN single point of the bicrystal with its guests, in our DFT code (238 atoms): 103 s on one H100.", "PBEsol single point of the bicrystal with its guests, in our DFT code (238 atoms): 51 s on one H100.", "PBEsol single points of the grains' perfect crystals, in our DFT code (2 atoms): 13 s on one H200.", "RPBE single point of the bicrystal with its guests, in our DFT code (238 atoms): 60 s on one H100.", "RPBE single points of the grains' perfect crystals, in our DFT code (2 atoms): 9 s on one H200.", "r²SCAN single point of the bicrystal, in our DFT code (236 atoms): 94 s on one H200.", "PBEsol single point of the bicrystal, in our DFT code (236 atoms): 50 s on one H200.", "RPBE single point of the bicrystal, in our DFT code (236 atoms): 46 s on one H200.", "r²SCAN transmission in our DFT code (344 atoms): 376 s on one H100.", "PBEsol transmission in our DFT code (344 atoms): 310 s on one H100.", "LAK transmission in our DFT code (344 atoms): 380 s on one H100.", "r²SCAN transmission in our DFT code (343 atoms): 329 s on one H200.", "PBEsol transmission in our DFT code (343 atoms): 279 s on one H200.", "LAK transmission in our DFT code (343 atoms): 324 s on one H200.", "r²SCAN relaxation of the boundary with its guests taken out again, in our DFT code (236 atoms): 1,063 s on 32 vCPUs (AMD EPYC 9755)."]}